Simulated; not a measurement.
{"formula": "Zr2BeAs", "space_group": "P2_1/m", "property": "relaxed structure and formation energy", "method": {"name": "r²SCAN", "program": "dft", "known_error": "On compounds other than oxides and halides in our tests, it missed measured formation enthalpies by 0.06 eV per atom and volumes by 1.6% on average. Its competing phases and elements may have used any of our builds. Put on one zero, their energies agreed within 0.13 meV per atom in nine of ten, but about one magnetic run in fifty ended in another state."}, "notes": ["A learned potential took the relaxation's first steps, and DFT finished it. No distortion of lower symmetry was looked for, except any that an order of spins or orbitals brings, so the crystal may be unstable against one.", "The hull is built from a list of measured and predicted phases of these elements, in the same method. Most of those were relaxed by a learned potential and then loosely by DFT, which in a few left the potential's cell as it was.", "In our tests the cohesive energies of 22 transition metals missed by 0.4 eV per atom on average, and a compound carries its elements' errors in proportion.", "The states at the Fermi level are averaged over about 0.1 eV.", "A label such as Zr1 counts that element's sites, in the structure's order.", "Our list of phases has no other structure of this formula, so none was compared."], "structure": {"cell": {"a": 5.29, "b": 3.63, "c": 7.545, "beta": 110.05}, "sites": [["Zr", "2e", 0.2149, 0.25, 0.4231], ["Zr", "2e", 0.7284, 0.25, 0.9301], ["Be", "2e", 0.1345, 0.25, 0.7865], ["As", "2e", 0.6466, 0.25, 0.2839]], "relaxed_in": "r²SCAN", "before_relaxation": {"source": "a calculated one from the Open Quantum Materials Database", "space_group": "P2_1/m", "cell": {"a": 5.299, "b": 3.648, "c": 7.545, "beta": 110.13}, "sites": [["Zr", "2e", 0.214, 0.25, 0.4224], ["Zr", "2e", 0.729, 0.25, 0.9302], ["Be", "2e", 0.1345, 0.25, 0.7867], ["As", "2e", 0.6463, 0.25, 0.2837]]}}, "values": {"formation_energy_eV_per_atom": -0.885, "energy_above_hull_meV_per_atom": 0, "cohesive_energy_eV_per_atom": 5.4, "band_gap_eV": 0.0, "states_at_fermi_level_per_eV_per_atom": 0.46, "unenhanced_sommerfeld_coefficient_mJ_per_K2_per_mol_of_atoms": 1.09, "density_g_per_cm3": 6.5, "volume_Å3_per_atom": 17.02, "magnetic_order": "none", "dimensions_of_bonding": 3, "is_polar": false, "nearest_neighbours_Å": {"Be–As": 2.31, "Zr–Be": 2.68}, "neighbours": {"Zr1": "3 Be (2 at 2.68 and 1 at 2.92 Å), 4 As (2 at 2.76 and 2 at 2.82 Å) and 9 Zr at 3.32 to 3.73 Å", "Zr2": "4 Be (2 at 2.71, 1 at 2.72 and 1 at 2.95 Å), 3 As (2 at 2.76 and 1 at 2.85 Å) and 9 Zr at 3.25 to 3.73 Å", "Be": "2 As at 2.31 Å (104° apart) and 7 Zr at 2.68 to 2.95 Å", "As": "2 Be at 2.31 Å (104° apart) and 7 Zr (4 at 2.76, 2 at 2.82 and 1 at 2.85 Å)"}, "shortest_distances_of_other_pairs_Å": {"Be–Be": 3.63}, "lowest_mixture_of_other_formulas": [{"formula": "Zr7As4", "space_group": "C2/m", "share_of_atoms": 0.658, "formation_energy_eV_per_atom": -1.126, "structure_is_from": "the Materials Project"}, {"formula": "ZrBe5", "space_group": "P6/mmm", "share_of_atoms": 0.293, "formation_energy_eV_per_atom": -0.262, "structure_is_from": "the Materials Project"}, {"formula": "Zr6BeAs2", "space_group": "P-62m", "share_of_atoms": 0.049, "formation_energy_eV_per_atom": -0.778, "structure_is_from": "our own calculations"}], "energy_above_that_mixture_meV_per_atom": -29}, "notes_on_the_results": {"notes": ["Through its 4 As, Zr1 shares edges with 5 Zr, and corners with 14 Zr (Zr–As–Zr 73 to 147°). Through its 3 As, Zr2 shares edges with 3 Zr, and corners with 12 Zr (Zr–As–Zr 73 to 147°). That count leaves out Be.", "The formation energy is relative to ω-Zr (lower in r²SCAN than its usual form), hcp Be and black As (not its usual form).", "The relaxed crystal is itself among the listed phases, one from OQMD.", "No lower state came from starting with parallel spins."]}, "run_times": {"relaxation_and_ground_state": ["The learned potential PET-MAD, first guess at the structure, which DFT may not use (8 atoms): 14 s on 4 vCPUs (AMD EPYC).", "r²SCAN single point, 5 runs (8 atoms): from 10 s to 16 s (both of those: 240 k-points, spin-polarised, light settings) on 4 vCPUs (Intel Xeon), summing to 63 s.", "r²SCAN relaxation (8 atoms, 270 k-points, 7 steps): 50 s on 4 vCPUs (Intel Xeon Platinum 8259CL).", "r²SCAN single point with band energies (8 atoms, 324 k-points, bands at 454 k-points): 30 s on 4 vCPUs (AMD EPYC 9R45).", "Together these used 10 vCPU-minutes."]}}